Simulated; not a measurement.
{"formula": "Sr2GaSiP", "space_group": "P2_1/m", "property": "point defect", "of": {"defect": "C on P's site"}, "method": {"name": "r²SCAN+rVV10 supercell at one k-point, searched from several starting structures in PBEsol, corrected for its size, and set against HSE06's band edges", "program": "VASP 6.6.1, with our DFT code for the band edges and the permittivity, and pydefect 0.10.1 for the correction", "known_error": "Twenty-four acceptors' levels were 0.26 eV from measured ones on average, and mostly too deep; formation energies were 0.5 eV off for Schottky and Frenkel pairs, nearly all in halides, and a like calculation of neutral oxygen vacancies was 0.8 eV off."}, "notes": ["Charges from +3 to −1 were calculated, in a supercell of 50 atoms whose images lie 10.9 Å apart. There, at one mean-value k-point, away from Γ, VASP relaxed 16 defect structures with PBEsol, and then, with r²SCAN+rVV10, the best at each charge that the defect held. A relaxation stops, often at its first step in the second functional, once it is predicted to gain under 4 meV more in the first or 8 meV in the second, and that gain is counted. One that runs out of steps may have up to 50 meV left. The size correction (after Kumagai and Oba) uses a static permittivity of 17 to 26 by axis.", "Only the nearest neighbours are listed, so longer bonds may be left out."], "caution": "Some of these results are doubtful; see the notes after them.", "structure": {"cell": {"a": 7.446, "b": 4.199, "c": 9.317, "beta": 107.5}, "sites": [["Sr", "2e", 0.1842, 0.25, 0.4029], ["Sr", "2e", 0.231, 0.25, 0.964], ["Ga", "2e", 0.5024, 0.25, 0.7344], ["Si", "2e", 0.68, 0.25, 0.3004], ["P", "2e", 0.823, 0.25, 0.8232]], "relaxed_in": "r²SCAN+rVV10", "starting_structure": "a calculated one from the Alexandria database"}, "values": {"host_band_gap_eV": 0.44, "stable_charges": [0, -1], "transition_levels": [{"charges": "0/-1", "above_valence_band_eV": 0.28, "below_conduction_band_eV": 0.16}], "formation_energy_with_fermi_level_at_valence_band_top_eV": {"0": 2.04, "-1": 2.32}, "formation_energy_with_fermi_level_in_mid_gap_eV": 2.04, "growth_for_these_energies": {"favours_the_defect": "most", "chemical_potentials_from_elements_at_0_K_eV": {"C": -0.41, "P": -1.78}, "in_equilibrium_with": ["the phases into which the crystal would decompose, in its place", "solid Sr₃P₂ from the Materials Project", "solid SrGaSi from the Materials Project", "solid Sr₂Ga₃Si from OQMD", "solid Sr₄SiP₄ from the Materials Project", "solid SiC from the Materials Project"]}, "unpaired_electrons": {"0": 1, "-1": 0}, "capture_of_a_carrier": {"charge_before": -1, "captures": "hole", "zero_phonon_line_eV": 0.28, "relaxation_energy_eV": 0.2, "mean_phonon_energy_meV": 22, "huang_rhys_factor": 8.9, "classical_barrier_to_nonradiative_capture_eV": 0.01, "emission_peak_if_radiative_eV": null, "emission_width_at_300_K_eV": null}}, "ground_state": {"method": "r²SCAN+rVV10", "program": "our DFT code", "energy_above_hull_meV_per_atom": 102, "magnetic_order": "none"}, "notes_on_the_results": {"notes": ["Aligned by the mean electrostatic potential, HSE06's valence-band top lies 0.21 eV below r²SCAN+rVV10's, and its conduction-band bottom 0.11 eV above r²SCAN+rVV10's, whose gap is 0.12 eV with the supercell's settings. Unless it is said below, a deep level stays put while those edges move, so its depth changes by that edge's shift.", "At a charge of −1, it has 1 Ga at 1.92 Å and 5 Sr at 2.67 to 2.81 Å, where P had 1 Ga at 2.28 Å and 5 Sr at 2.92 to 3.00 Å. At a charge of 0, with one unpaired electron and 64% of the atoms' spin on one C, it has 1 Ga at 1.92 Å and 5 Sr at 2.79 to 2.90 Å, where P had 1 Ga at 2.28 Å and 5 Sr at 2.92 to 3.00 Å.", "These energies put the crystal 102 meV per atom above its competing phases of other formulas, so it is taken as level with them, which narrows the chemical potentials' range or fixes them.", "At a charge of −1 the defect can capture a hole from the valence-band top, which frees 0.28 eV. The atoms then move, by 2.2 amu^½ Å in mass-weighted distance, and give 0.20 eV to phonons, so the emission peaks at 0.08 eV. Of that relaxation, 0.06 eV is the correction for the cell's size, mostly for the ions' polarisation beyond it. The motion and its forces are only those within the cell. By the forces that set off that motion, the phonons' mean energy is 22 meV, and so the Huang–Rhys factor is 8.9. That makes the band 0.16 eV wide at half its height in the cold, and 0.25 eV at 300 K. The two states' parabolas cross 0.01 eV up, which is the classical barrier to capture without light. Any error in HSE06's gap passes into these energies. Stiff modes rule the phonons' mean energy, so the Huang–Rhys factor is a lower bound. By these energies so much of what the capture frees goes to phonons that it would hardly give light, so its peak and width are only for information. In our tests in GaN, this method's emission peaks were 0.15 to 0.9 eV too low.", "With the Fermi level at the valence-band top, the formation energy is 3.50 eV at a charge of +3, 3.18 eV at +2 and 3.11 eV at +1. By these runs those charges are never stable, and in a larger cell the defect may not keep them.", "No growth is in equilibrium with so unstable a crystal. Its own atoms' chemical potentials are on average 0.10 eV higher than those that are used, and one element's may be many times that, which would shift the formation energies, but not the levels.", "The remaining notes are on the crystal's structure and ground state.", "In r²SCAN+rVV10, a gap as narrow as this crystal's is often half the real one, or less."]}, "run_times": {"this_property": ["Our DFT code, r²SCAN single point, 2 runs (10 atoms): 6 s (36 k-points) and 14 s (144 k-points) on 4 vCPUs (AMD EPYC).", "Our DFT code, r²SCAN single point with band energies (10 atoms, 90 k-points, bands at 157 k-points): 9 s on 16 vCPUs (AMD EPYC).", "Our DFT code, r²SCAN single point with band energies, 2 runs (10 atoms): 15 s (90 k-points, bands at 35 k-points) and 36 s (72 k-points, bands at 4 k-points) on 4 vCPUs.", "Our DFT code, HSE06 single point with band energies, 4 runs (10 atoms, 70 k-points): from 1.9 min (bands at 4 k-points) to 9.0 min (bands at 8 k-points) on 16 vCPUs, summing to 18 min.", "Our DFT code, r²SCAN DFPT Γ-point phonons, permittivity and Born charges with their ground state (10 atoms, 144 k-points, further k-points of its own for the field's response): 3.4 min on 16 vCPUs (AMD EPYC).", "pydefect, finite-size charge corrections, 22 runs: 2 to 4 s each on 4 vCPUs, summing to 53 s.", "Its runs, timed or not, include those on the perfect crystal, and any on an element, but not those behind its hull of competing phases."]}}